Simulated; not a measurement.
{"formula": "TaPd5Al", "space_group": "P4/mmm", "property": "optical response and colour of a metal", "method": {"name": "r²SCAN", "program": "dft", "known_error": "In our tests on 21 metals, its reflectance near 633 nm missed the measured one by 4 percentage points in the median, but by 19 to 28 in copper, TiN and AuAl₂, and in an earlier test by 38 in VN."}, "notes": ["The spectrum is that of independent particles, without local fields or spin–orbit coupling. The free electrons' damping isn't calculated, but taken as 0.1 eV. The transitions between bands are smeared by 0.1 eV, and their lifetimes, which would smooth peaks and dips, are left out.", "A reflectance is a flat surface's at normal incidence, and the colour is that of its mirror reflection in daylight. They and ε are means over polarisations. The film is free-standing and has that mean ε, and the sunlight is AM1.5G. The sphere is far smaller than the wavelength, and a value for a range is a mean over photon energy.", "The lowest plasmon is taken as the first energy at which ε₁ rises through zero with an ε₂ under 2, or under 5 if that zero is sharp. The strongest peak of energy loss can lie far higher. Over 8 eV ε₁ often grazes zero, so the plasmon can be many eV wide, and another zero could have counted. Its energy hasn't been tested against measurement."], "structure": {"cell": {"a": 3.981, "c": 6.855}, "sites": [["Ta", "1a", 0, 0, 0], ["Pd", "1c", 0.5, 0.5, 0], ["Pd", "4i", 0, 0.5, 0.2785], ["Al", "1d", 0.5, 0.5, 0.5]], "relaxed_in": "r²SCAN", "starting_structure": "a calculated one from the Alexandria database"}, "values": {"unscreened_plasma_energy_of_free_electrons_eV": 2.92, "least_unscreened_plasma_energy_over_polarisations_eV": 2.02, "polarisation_of_plasmon_and_onset": "across c", "lowest_plasmon_eV": 9.87, "interband_onset_eV": null, "reflectance_percent": {"450 nm": 65, "550 nm": 61, "633 nm": 56, "650 nm": 55}, "permittivity_at_633_nm": {"ε1": 25, "ε2": 32}, "interband_ε2": {"0.5 eV": 14, "0.75 eV": 18, "1 eV": 21, "1.25 eV": 26, "1.5 eV": 23, "2 eV": 34, "3 eV": 23, "5 eV": 6.8}, "colour_CIELAB": {"L*": 82, "a*": -3, "b*": -4, "C*": 5}, "sunlight_absorbed_by_an_opaque_piece_percent": 43, "daylight_through_a_10_nm_film_percent": 9, "width_of_hyperbolic_range_eV": 0.0, "absorption_of_a_small_sphere_in_water_um2_per_um3": {"400 to 700 nm": 7.5, "700 to 1350 nm": 2.8}, "mean_interband_ε2_from_800_to_2500_nm": 21}, "ground_state": {"method": "r²SCAN", "program": "dft", "energy_above_hull_meV_per_atom": 52, "magnetic_order": "none"}, "notes_on_the_results": {"notes": ["The free electrons' plasma energy is 2.92 eV (3.3 across c and 2.0 along c). The plasmon is given for light polarised across c, where the crystal conducts best. That polarisation's ε₁ first rises through zero at 0.46 eV, but with an ε₂ of 28 that is too damped to count as a plasmon. The lowest zero that is sharp, or has little loss, is the plasmon at 9.87 eV.", "Up to 8 eV, the mean ε₂ of the transitions between bands has a local peak of 46 at 2.4 eV. For light polarised across c, the ε₂ of the transitions between bands is already over 1 at 0.3 eV, the lowest energy that is looked at, so no onset is given. A clear window, in which it stays under 1 just above the plasmon, is looked for only where the plasmon lies under 5 eV.", "At 633 nm, depending on the polarisation, it reflects 53% across c and 62% along c, a contrast of 9 points.", "The absorption of a small sphere of it in water has no strong, clear peak between 0.5 and 5 eV, but rises to 79 μm² per μm³ by 5 eV. The sphere's plasmon needs ε₁ near −3.5 and a small ε₂.", "From 2.44 eV to 2.57 eV, ε₁ is negative for one polarisation and positive for another, and that is the widest of several such stretches. But to count as hyperbolic it has to be larger in size than ε₂ in both, and no such range is 0.05 eV wide. Within that stretch it comes nearest at 2.50 eV, where ε is −8.2 + 44i across c and 8.7 + 44i along c."]}, "run_times": {"this_property": ["r²SCAN single point with independent-particle optics (7 atoms, 512 k-points, 118 bands, k·p interpolation between the k-points): 1.7 min on 4 vCPUs (AMD EPYC)."]}}